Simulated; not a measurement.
{"formula": "TiNi5P", "space_group": "P4/mmm", "property": "optical response and colour of a metal", "method": {"name": "r²SCAN", "program": "dft", "known_error": "In our tests on 21 metals, its reflectance near 633 nm missed the measured one by 4 percentage points in the median, but by 19 to 28 in copper, TiN and AuAl₂, and in an earlier test by 38 in VN."}, "notes": ["The spectrum is that of independent particles, without local fields or spin–orbit coupling. The free electrons' damping isn't calculated, but taken as 0.1 eV. The transitions between bands are smeared by 0.1 eV, and their lifetimes, which would smooth peaks and dips, are left out.", "A reflectance is a flat surface's at normal incidence, and the colour is that of its mirror reflection in daylight. They and ε are means over polarisations. The film is free-standing and has that mean ε, and the sunlight is AM1.5G. The sphere is far smaller than the wavelength, and a value for a range is a mean over photon energy.", "The lowest plasmon is taken as the first energy at which ε₁ rises through zero with an ε₂ under 2, or under 5 if that zero is sharp. The strongest peak of energy loss can lie far higher. Over 8 eV ε₁ often grazes zero, so the plasmon can be many eV wide, and another zero could have counted. Its energy hasn't been tested against measurement."], "values": {"unscreened_plasma_energy_of_free_electrons_eV": 2.64, "least_unscreened_plasma_energy_over_polarisations_eV": 2.48, "polarisation_of_plasmon_and_onset": "none, as they are those of the mean ε", "lowest_plasmon_eV": 17.14, "interband_onset_eV": null, "reflectance_percent": {"450 nm": 60, "550 nm": 61, "633 nm": 61, "650 nm": 62}, "permittivity_at_633_nm": {"ε1": 0.79, "ε2": 33}, "interband_ε2": {"0.5 eV": 26, "0.75 eV": 38, "1 eV": 38, "1.25 eV": 42, "1.5 eV": 34, "2 eV": 32, "3 eV": 16, "5 eV": 7.6}, "colour_CIELAB": {"L*": 82, "a*": -1, "b*": 0, "C*": 1}, "sunlight_absorbed_by_an_opaque_piece_percent": 40, "daylight_through_a_10_nm_film_percent": 13, "width_of_hyperbolic_range_eV": 0.0, "absorption_of_a_small_sphere_in_water_um2_per_um3": {"400 to 700 nm": 11, "700 to 1350 nm": 2.8}, "mean_interband_ε2_from_800_to_2500_nm": 37}, "structure": {"cell": {"a": 3.599, "c": 6.241}, "sites": [["Ti", "1a", 0, 0, 0], ["Ni", "1c", 0.5, 0.5, 0], ["Ni", "4i", 0, 0.5, 0.2889], ["P", "1d", 0.5, 0.5, 0.5]], "relaxed_in": "r²SCAN", "starting_structure": "a calculated one from the Alexandria database"}, "ground_state": {"method": "r²SCAN", "program": "dft", "energy_above_hull_meV_per_atom": 30, "magnetic_order": "none"}, "notes_on_the_results": {"notes": ["The free electrons' plasma energy is 2.64 eV (2.7 across c and 2.5 along c). The mean ε₁ first rises through zero at 0.34 eV, but with an ε₂ of 47 that is too damped to count as a plasmon. The lowest zero that is sharp, or has little loss, is the plasmon at 17.14 eV.", "Up to 8 eV, the mean ε₂ of the transitions between bands has local peaks of 43 at 1.3 eV and 43 at 1.8 eV. It is already over 1 at 0.3 eV, the lowest energy that is looked at, so no onset is given. A clear window, in which it stays under 1 just above the plasmon, is looked for only where the plasmon lies under 5 eV.", "The absorption of a small sphere of it in water has no strong, clear peak between 0.5 and 5 eV, but rises to 68 μm² per μm³ by 5 eV. The sphere's plasmon needs ε₁ near −3.5 and a small ε₂.", "From 2.18 eV to 2.36 eV, ε₁ is negative for one polarisation and positive for another, and that is the widest of several such stretches. But to count as hyperbolic it has to be larger in size than ε₂ in both, and no such range is 0.05 eV wide. Within that stretch it comes nearest at 2.28 eV, where ε is 0.57 + 28i across c and −4.9 + 34i along c."]}, "run_times": {"this_property": ["r²SCAN single point with independent-particle optics (7 atoms, 720 k-points, 57 empty bands, k·p interpolation between the k-points): 27 min on 4 vCPUs (AMD EPYC)."]}}